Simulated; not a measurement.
{"formula": "MgNi2Sn", "space_group": "Fm-3m", "property": "dilute substitutional solute", "of": {"solute": "Mn"}, "method": {"name": "r²SCAN supercell, relaxed in a fixed cell and corrected for its strain", "program": "dft", "known_error": "In pure non-magnetic metals, plain r²SCAN missed 22 measured heats of solution by 0.13 eV on average and up to 0.5, 32 changes of volume by 0.6 Å³ and up to 3.8, with transition metals' the worst, and 18 bindings with a vacancy by 0.07 eV and up to 0.2, and all three heats at saturation were 0.3 to 0.7 eV too high; no compound was checked."}, "notes": ["One atom of Mn took the place of one of Mg or Sn or Ni in a supercell of 64 atoms that repeats every 10.6 Å, and the atoms were relaxed in the fixed cell. Each of three unlike sites was calculated.", "The values leave out spin–orbit coupling."], "structure": {"cell": {"a": 6.11}, "sites": [["Mg", "4a", 0, 0, 0], ["Ni", "8c", 0.25, 0.25, 0.25], ["Sn", "4b", 0.5, 0.5, 0.5]], "relaxed_in": "r²SCAN", "starting_structure": "a measured one from the Crystallography Open Database"}, "values": {"replaces": "Mg", "heat_of_solution_from_its_element_eV": -0.42, "chemical_potential_of_the_replaced_atom_for_that_heat_from_its_element_eV": -0.43, "heat_of_solution_at_saturation_eV": 0.29, "change_of_volume_Å3_per_solute_atom": -2.2, "solute_moment_μB": 3.8}, "ground_state": {"method": "r²SCAN", "program": "dft", "energy_above_hull_meV_per_atom": 14, "magnetic_order": "none"}, "notes_on_the_results": {"notes": ["Its heat of solution on Mg is −0.42 eV, counted from antiferromagnetic δ-Mn (space group Im-3m, lower in r²SCAN than its usual form), so dissolving it gives off heat. That is for the growth of the host that favours the solute most, with a chemical potential, counted from the element at 0 K, of −0.43 eV for Mg, in equilibrium with solid Ni₃Sn₂ from the Materials Project and solid Mg₂Ni₃Sn₂ from OQMD. The heat would be −0.02 eV on Sn and 0.62 eV on Ni, in the growth that favours each. At saturation the heat on Mg is 0.29 eV, with chemical potentials, counted from the elements at 0 K, of −0.71 eV for Mn and −0.43 eV for Mg, in equilibrium with solid MgNi₂ from the Materials Project, solid Ni₃Sn₂ from the Materials Project, solid Mg₂Ni₃Sn₂ from OQMD and solid MnNi₃ from the Materials Project. That heat depends on how stable solid Mg₂Ni₃Sn₂ really is, for which only a predicted structure was used. The higher the heat at saturation, the less dissolves.", "With the Mn on Mg, relaxing moves the nearest atoms: 8 Ni by 0.07 Å inwards; 6 Sn by 0.01 Å outwards. The Mn stays on the site, and as nearest neighbours has 8 Ni at 2.58 Å and 6 Sn at 3.06 Å. By the cell's stress and the host's bulk modulus, each atom of Mn would shrink the crystal by 2.2 Å³, or 16% of a mean atom's volume. The Mn has a moment of 3.82 μB. A real solute's may fluctuate or be screened, which this calculation can't show, and its size and heat depend on it. The cell has a net moment of 4.58 μB, along the solute's. The host's largest moments, up to 0.14 μB, are on 8 Ni at 2.6 Å from the solute's site.", "On Sn the Mn would change the volume by −4.7 Å³, has a moment of 3.92 μB, and has 8 Ni at 2.59 Å and 6 Mg at 3.02 Å. On Ni it would change the volume by +6.6 Å³, has a moment of 3.74 μB, and has 4 Sn at 2.72 Å, 4 Mg at 2.73 Å and 6 Ni at 2.99 Å.", "No site between the atoms was calculated. Each cell was relaxed again after the Mn had been pushed 0.3 Å off its place, so that no symmetry could hold it. That gained no more than 0.02 eV. A lower form may still have been missed. Zero-point motion and the entropy of vibrations are left out."]}, "run_times": {"this_property": ["Choice of a supercell: 4 s on 16 vCPUs (Intel Xeon).", "r²SCAN single point, 3 runs (4 atoms, 3,456 k-points): 8 to 9 s each on 4 vCPUs (AMD EPYC), summing to 25 s.", "r²SCAN single point, 6 runs (64 atoms, spin-polarised): from 22 s (3×3×3 k-mesh) to 3.1 min (6×6×6 k-mesh) on 16 vCPUs (AMD EPYC), summing to 10 min.", "r²SCAN relaxation in a fixed cell, 12 runs (64 atoms, 3×3×3 k-mesh): from 11 s (3 steps) to 4.5 min (spin-polarised, 5 steps) on 16 vCPUs (AMD EPYC), summing to 16 min.", "Together these used 7.0 vCPU-hours.", "Its runs, timed or not, include those on the perfect crystal, but not any shared ones behind its elements' energies and its competing phases."]}}